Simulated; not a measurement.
{"formula": "C12H16N6O6", "space_group": "P2_1/c", "property": "spin–orbit splittings at the band edges", "method": {"name": "r²SCAN with spin–orbit coupling", "program": "dft", "known_error": "In our tests on 11 semiconductors with no atom heavier than tellurium, r²SCAN's split-off energies were typically 5% under the measured ones (in Carrier and Wei, arXiv:cond-mat/0403409), while its gaps are usually too narrow, and its spin splittings have had only one test against measurement (Sakano et al., arXiv:1205.3005)."}, "notes": ["The bands, and so the gap, were made self-consistent with spin–orbit coupling, with no atom moved.", "The crystal has an inversion, which with time reversal keeps every level twofold, so no band's spins are split.", "The remaining notes are on the crystal's structure and ground state.", "In a crystal of molecules, the gap in r²SCAN+rVV10 was typically 35 to 45% narrower than by G₀W₀ in our tests."], "values": {"r²SCAN_gap_without_the_coupling_eV": 2.33, "r²SCAN_gap_with_the_coupling_eV": 2.33, "valence_top_at": "Γ", "conduction_bottom_at": "Γ", "valence_spin_splitting_meV": 0, "valence_spin_splitting_coefficient_α_eV_Å": 0, "conduction_spin_splitting_meV": 0, "conduction_spin_splitting_coefficient_α_eV_Å": 0}, "structure": {"cell": {"a": 6.958, "b": 15.284, "c": 6.669, "beta": 99.25}, "sites": [["C", "4e", 0.0531, 0.1784, 0.4112], ["C", "4e", 0.0699, 0.2313, 0.9093], ["C", "4e", 0.1056, 0.0012, 0.9852], ["C", "4e", 0.2768, 0.0533, 0.5104], ["C", "4e", 0.2973, 0.0232, 0.7287], ["C", "4e", 0.3486, 0.2183, 0.5287], ["H", "4e", 0.0421, 0.6844, 0.6456], ["H", "4e", 0.0686, 0.6354, 0.1349], ["H", "4e", 0.1747, 0.5628, 0.5213], ["H", "4e", 0.156, 0.0185, 0.4205], ["H", "4e", 0.1867, 0.0507, 0.0836], ["H", "4e", 0.3582, 0.5434, 0.2409], ["H", "4e", 0.3926, 0.0663, 0.8318], ["H", "4e", 0.4078, 0.0411, 0.4467], ["O", "4e", 0.1071, 0.0231, 0.7793], ["O", "4e", 0.3707, 0.6424, 0.8666], ["O", "4e", 0.3669, 0.7155, 0.3407], ["N", "4e", 0.2317, 0.1464, 0.4863], ["N", "4e", 0.2546, 0.2073, -0.0167], ["N", "4e", 0.451, 0.7148, 0.8883]], "relaxed_in": "r²SCAN+rVV10", "starting_structure": "a measured one from the Crystallography Open Database"}, "ground_state": {"method": "r²SCAN+rVV10", "program": "dft", "energy_above_hull_meV_per_atom": 414, "magnetic_order": "none"}, "notes_on_the_results": {"notes": ["Without the coupling, neither edge is a threefold level that lies clear of the other bands, so no split-off energy is given.", "The remaining notes are on the crystal's structure and ground state.", "Its volume ends 5% smaller than in the measured structure from which it began. The calculation leaves out thermal and zero-point expansion.", "Another structure of this formula, in space group P-1, made of separate C₄H₅ON₃ and C₄H₆O₄ groups, lies 281 meV per atom below the crystal."]}, "run_times": {"this_property": ["r²SCAN single point, 2 runs (80 atoms): 8 s (16 k-points) and 16 s (60 k-points) on 16 vCPUs (AMD EPYC).", "r²SCAN single point with band energies, 2 runs (80 atoms, 16 k-points): 12 s (bands at 6 k-points) and 28 s (bands at 46 k-points) on 16 vCPUs (AMD EPYC).", "r²SCAN+SOC single point with band energies (80 atoms, 16 k-points, with a search for the band edges over many further k-points): 52 s on 16 vCPUs (Intel Xeon).", "Together these used 31 vCPU-minutes."]}}